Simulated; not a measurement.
{"formula": "ZnBe3O4", "space_group": "I-42m", "property": "Seebeck coefficient against doping and temperature", "of": {"carriers": "holes"}, "method": {"name": "Boltzmann equation at a constant relaxation time, on HSE06's bands with spin–orbit coupling, as our own script fitted them to its levels and r²SCAN's", "program": "The DFT code and BoltzTraP2 26.3.1", "known_error": "In our only tests with gaps over 1 eV in r²SCAN, on three oxides and TiCoSb, whose gaps reach 2.2 eV, it fell short of all 14 measured coefficients, typically by a third."}, "notes": ["BoltzTraP2 interpolated the bands from 207 k-points that symmetry leaves distinct, and misses further points near the edges by about 1 meV.", "Each mass is that of one parabolic band with as many holes and the same conductivity or Seebeck coefficient.", "The values without an axis are for grains of all orientations side by side.", "While one sign of carrier conducts, the coefficient depends on how the relaxation time changes with energy, and not on its length. The second set of values has scattering in proportion to the density of states, which in doped crystals missed measurements by more, nearly always falling short, and sometimes had the wrong sign.", "Doping only moves the Fermi level in the static crystal's bands, which is crude at 10²¹ per cm³. Phonon drag and polarons are left out, and whether the crystal can be so doped or so heated isn't calculated.", "The remaining notes are on the crystal's structure and ground state.", "The gap in r²SCAN is typically 20 to 30% too narrow, by our tests."], "caution": "Some of these results are doubtful; see the notes after them.", "structure": {"cell": {"a": 4.021, "c": 7.839}, "sites": [["Zn", "2a", 0, 0, 0], ["Be", "2b", 0, 0, 0.5], ["Be", "4d", 0, 0.5, 0.25], ["O", "8i", 0.2209, 0.2209, 0.3631]], "relaxed_in": "r²SCAN", "starting_structure": "a calculated one from the Materials Project"}, "values": {"net_doping_per_cm3": [1e+18, 1e+19, 1e+20, 1e+21], "seebeck_coefficient_microvolt_per_K": {"300 K": [656, 459, 265, 106], "600 K": [772, 573, 377, 200], "900 K": [849, 651, 453, 265]}, "seebeck_coefficient_with_scattering_by_density_of_states_microvolt_per_K": {"300 K": [588, 391, 203, 49], "600 K": [686, 488, 292, 110], "900 K": [753, 555, 358, 169]}, "seebeck_coefficient_by_axis_microvolt_per_K": {"a": {"300 K": [660, 462, 269, 110], "600 K": [778, 580, 384, 205], "900 K": [854, 656, 459, 270]}, "c": {"300 K": [646, 449, 255, 94], "600 K": [753, 555, 359, 181], "900 K": [831, 632, 435, 248]}}, "conductivity_over_relaxation_time_1e18_per_ohm_m_s": {"300 K": [0.018, 0.18, 1.8, 16], "600 K": [0.014, 0.14, 1.4, 13], "900 K": [0.011, 0.11, 1.1, 10]}, "conductivity_over_relaxation_time_by_axis_1e18_per_ohm_m_s": {"a": {"300 K": [0.019, 0.19, 1.9, 18], "600 K": [0.016, 0.16, 1.6, 15], "900 K": [0.013, 0.13, 1.3, 12]}, "c": {"300 K": [0.015, 0.15, 1.5, 12], "600 K": [0.011, 0.11, 1.1, 9.3], "900 K": [0.0078, 0.078, 0.77, 7.1]}}, "fermi_level_below_the_valence_band_top_eV": {"300 K": [-0.13, -0.07, 0.0, 0.09], "600 K": [-0.33, -0.21, -0.08, 0.05], "900 K": [-0.56, -0.38, -0.2, -0.01]}, "conductivity_mass_in_electron_masses": {"300 K": [1.6, 1.6, 1.6, 1.8], "600 K": [1.9, 2.0, 2.0, 2.2], "900 K": [2.5, 2.5, 2.5, 2.7]}, "seebeck_mass_in_electron_masses": {"300 K": [3.5, 3.5, 3.6, 3.8], "600 K": [4.3, 4.3, 4.4, 4.8], "900 K": [5.2, 5.2, 5.3, 5.5]}, "highest_power_factor_over_relaxation_time_1e10_W_per_m_K2_s": {"300 K": 18, "600 K": 52, "900 K": 73}, "doping_at_that_power_factor_per_cm3": {"300 K": 6e+20, "600 K": 1e+21, "900 K": 1e+21}, "seebeck_coefficient_at_that_power_factor_microvolt_per_K": {"300 K": 133, "600 K": 200, "900 K": 265}, "gap_of_these_bands_eV": 6.36}, "ground_state": {"method": "r²SCAN", "program": "dft", "energy_above_hull_meV_per_atom": 83, "magnetic_order": "none"}, "notes_on_the_results": {"notes": ["The bands are r²SCAN's, corrected by a fit to HSE06's own levels at 60 k-points. Near the edges the fit misses a point that is left out of it by about 2 meV, on average.", "The bands have a gap of 6.36 eV, against a gap of 5.16 eV in r²SCAN with spin–orbit coupling.", "Within 0.3 eV of their top, the valence bands have maxima at Γ (one valley, shared by 2 bands), at the zone-boundary point k = (0.5, 0.5, 0) (2 valleys, 0.24 eV lower) and at the zone-boundary point k = (0.5, 0.5, 0.5) (2 valleys, 0.29 eV lower). Here k is in the reciprocal axes of the conventional cell. Valleys with a barrier of under 15 meV between them count as one.", "The highest power factor is sought among the dopings of 10¹⁷ to 10²¹ per cm³ that give the coefficient the carriers' own sign, and leave the Fermi level within 0.5 eV of the gap. At 600 and 900 K it is still rising at one of those limits."]}, "run_times": {"this_property": ["r²SCAN+SOC single point with band energies, 2 runs (8 atoms, 128 k-points): 6 s (bands at 66 k-points) and 13 s (bands at 141 k-points) on 16 vCPUs (AMD EPYC).", "r²SCAN+SOC single point with band energies, 3 runs (8 atoms, 128 k-points): from 8 s (bands at 9 k-points) to 10 s (bands at 12 k-points) on 4 vCPUs (AMD EPYC), summing to 27 s.", "Gaussian-process model of a hybrid's correction to the bands, 3 runs: 1 to 2 s each on 4 vCPUs (AMD EPYC), summing to 4 s.", "HSE06+SOC single point with band energies, 2 runs (8 atoms, 75 k-points, light settings): 32 s (bands at 28 k-points) and 35 s (bands at 20 k-points) on 16 vCPUs (AMD EPYC).", "BoltzTraP2, band interpolation and Boltzmann transport (8 atoms, 8 bands, 207 irreducible k-points): 8 s on 4 vCPUs (AMD EPYC).", "BoltzTraP2, band interpolation and search for valleys (8 atoms, 8 bands, 207 irreducible k-points): 5 s on 4 vCPUs (AMD EPYC).", "Together these used 26 vCPU-minutes."]}}